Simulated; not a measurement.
{"film": "amorphous In–Zn oxide (In:Zn = 5:1)", "defect": "one added H", "method": "Plane-wave PAW DFT in VASP 6.6.1, with the potentials In_d, Ga_d_GW, Zn, O and H, at 450 eV, in a periodic amorphous cell of about 72 metal atoms, made self-consistent at the one k-point (¼, ¼, ¼). Each run begins with a rough one in PBEsol, which in a charged cell gives a BRMIX warning, as it starts from neutral atoms. Every run is a single point at a structure that r²SCAN relaxed in our DFT code, in a cell that a learned potential had quenched. A defect's structure is a minimum from a search about one site. It needn't be the lowest there, nor its charge the stable one. The cell has one defect for about 100 O, and a uniform background cancels any charge. Its O are matched to the perfect film's by the least movement, which also names any vacant site, and a distance from the defect is from the nearest of that site and its H. r²SCAN and LAK are meta-GGAs, and HSE06 is a screened hybrid. A shift is a core electron's binding energy, as XPS sees it, less its element's mean in the perfect cell. An initial-state shift has no hole, and is that of the depth of r²SCAN's 1s level, for the metals too. A shift with the hole comes from the cost in total energy of taking an electron from one atom's O 1s, In 3d, Ga 2p or Zn 2p shell and out of the cell, while the valence electrons relax, without spin, and the atoms and the other core electrons are held. That cost less the 1s level's depth is set against its mean over eight O, or two atoms of that metal, drawn at random from the perfect cell, and the difference is added to the initial-state shift. A defect's cell is aligned with the perfect one on the levels of the half of the atoms that lie furthest from the defect. The atoms described are any hydroxyl's O, the nearest metal to any H on metal and, where electrons are trapped, the nearby metal or pair of metals whose spheres gain most s electrons in r²SCAN. Beside an H, those must also match the metals that hold the electrons in our DFT code. If that leaves no O or no metal, the most changed one is added, which is that within 4 Å whose 1s level the defect moves most, up or down. In, Ga and Zn count as bonded to O within 2.65, 2.35 and 2.5 Å, and to H within 2.45, 2.2 and 2.25, and H to O within 1.3.", "film's_making": "The film is modelled by 7 cubic, periodic and stoichiometric cells of 174 atoms, with no surface and no hydrogen of their own. A learned potential cooled each from a melt, at 30 K/ps from 1,900 to 700 K, at no pressure. Most compositions were cooled more slowly, but those like this one then tend to crystallise. 1 more of this film's cells was dropped for beginning to crystallise. r²SCAN relaxed the cells to zero pressure, though a cube keeps a shear stress of about 1 GPa, and aged them: it put a vacancy (neutral, and +2) or a proton at each O, or a hydride beside each metal atom, relaxed, undid that and relaxed again, and kept any form that was over 0.04 eV lower with no O–O or metal–metal bond. A wider search can still find lower ones. A sputtered or ALD film isn't made so, and its structure may differ.", "known_errors": "An initial-state shift can have the wrong sign beside a defect: in our first 450 or so defects, r²SCAN's hole added 0.4 to 1.0 eV at a hydroxyl, and took 0.3 to 1.0 eV from a metal with trapped electrons, 0.2 ± 0.1 from a hydride's metal and 0.1 ± 0.2 from an O beside a vacancy. Beside a charged defect that was alone, with no free carriers, the shifts would be roughly 0.2 eV higher for each positive charge and lower for each negative one, which can be 100% of them, and that isn't added. The few drawn atoms leave the zero of the shifts with a hole unsure by about 0.04 eV, or 8% of a shift of 0.5 eV. In five defects' cells, a cutoff of 600 eV or four k-points moved r²SCAN's shifts by at most 0.01 eV, or 2% of their mean size. Between gases, such shifts were within about 5% of those of PySCF with all electrons, though each metal had only two or three gases. No larger cell was tried, and no second code has repeated a film.", "lab_check": "Against hydroxyls' measured O 1s shifts in eight crystalline hydroxides and oxyhydroxides, r²SCAN's were 14% (0.16 eV) off on average, mostly too small, which passes our bar of 25%. LAK's and HSE06's were 12% off. In amorphous InGaZnO₄, ZnGa₂O₄ and ZnAl₂O₄, seven separations of O 1s from a metal's line, less the same in that metal's own oxide, were 92% (0.23 eV) off in r²SCAN, which misses that bar, though the sources themselves scatter by 0.1 to 0.3 eV. The shifts of metal–metal bonds in GaSe and InSe had the right sign and were 33% too small, but are too few for a test. No shift at a vacancy or a hydride was checked.", "series": "XPS shifts: added H atoms in amorphous In–Zn oxide (In:Zn = 5:1)", "cell": {"name": "cell 1, site 151", "atoms_with_no_defect": "In60 Zn12 O102", "side_Å": 13.3, "film's_density_g/cm³": 6.63}, "charge": "−1", "hydrogen_is": "H on metal", "atoms_within_4_Å_of_the_defect_or_described_below,_by_their_numbers_in_this_cell,_xyz_in_Å": "H 174: 0.00 0.00 0.00; In 57: -1.40 0.62 1.07; In 13: 1.75 -0.29 -0.75; O 116: 2.02 1.66 -0.03; O 86: -1.98 -1.51 0.92; Zn 69: 0.53 2.68 -0.65; O 83: 1.56 -2.38 -0.15; O 151: -2.63 0.77 -0.87; Zn 68: -2.35 -1.19 -1.23; O 98: 1.14 -0.79 -2.65; O 109: -1.18 2.73 0.39; In 30: -0.42 -2.99 0.61; O 117: -0.35 0.51 3.02; O 118: -1.16 -2.76 -1.39; O 88: 0.26 2.22 -2.67; In 59: -1.78 1.39 -2.96; O 104: 3.72 -0.50 -0.06; O 170: -1.74 -0.73 -3.31; O 110: 0.43 -2.90 2.54; O 156: 2.57 -0.94 2.77; O 168: -3.08 0.58 2.35; In 2: 0.71 -1.20 3.73", "about_this_form": ["This form came from a search for H on metal, which usually isn't the lowest at this charge: in r²SCAN a hydroxyl beside a metal–metal bond is often lower.", "The film doesn't go back once this defect is undone, so its changes include a lasting rearrangement."], "atoms": [{"line": "O 1s of atom 104", "is": "the most changed O within 4 Å", "neighbours_(and_how_many_O_each_metal_has)": "Zn at 2.07 Å (5 O), In at 2.10 Å (4 O), In at 2.21 Å (5 O), In at 2.22 Å (5 O)", "from_the_defect_Å": 3.75, "in_the_perfect_film": "In at 2.05 Å (4 O), In at 2.09 Å (4 O), In at 2.32 Å (5 O), Zn at 2.35 Å (5 O)", "moved_from_there_Å": 0.28, "initial-state_shift_in_r²SCAN_eV": -0.19, "of_which_the_change_from_the_perfect_film_eV": -0.56, "shift_with_the_hole_eV": {"r²SCAN": -0.22, "LAK": -0.26, "HSE06": -0.25}}, {"line": "In 3d of atom 57", "is": "the nearest metal to an H on metal", "neighbours": "O at 2.11, 2.21, 2.22, 2.23 and 2.30 Å; H at 1.87 Å; nearest metal Zn at 3.08 Å", "from_the_defect_Å": 1.87, "in_the_perfect_film": "O at 2.13, 2.15, 2.17, 2.23, 2.24 and 2.32 Å; nearest metal Zn at 3.08 Å", "moved_from_there_Å": 0.13, "initial-state_shift_in_r²SCAN_eV": 0.23, "of_which_the_change_from_the_perfect_film_eV": 0.39, "shift_with_the_hole_eV": {"r²SCAN": 0.07, "LAK": 0.06, "HSE06": 0.08}}], "other_atoms_within_4_Å": {"columns": "the atom (and its neighbours), its distance from the defect in Å, its initial-state shift in r²SCAN, and the change in that from the perfect film, in eV", "rows": ["In 13 (4 O and 1 H, was 4 O) 1.92 0.07 -0.08", "O 116 (In2Zn) 2.61 -0.51 -0.43", "O 86 (In3Zn) 2.65 -0.14 -0.05", "Zn 69 (4 O) 2.80 0.04 -0.14", "O 83 (In4) 2.85 0.40 -0.29", "O 151 (In4Zn) 2.87 0.16 0.19", "Zn 68 (5 O) 2.90 0.11 0.17", "O 98 (In3) 2.99 -0.15 -0.09", "O 109 (In3Zn) 3.00 0.67 0.30", "In 30 (5 O) 3.08 -0.14 -0.03", "O 117 (In4) 3.08 0.22 0.18", "O 118 (In2Zn2) 3.30 -0.20 -0.13", "O 88 (In3Zn) 3.48 0.43 0.08", "In 59 (6 O) 3.72 0.08 0.18", "O 170 (In2Zn2) 3.81 -0.01 0.11", "O 110 (In3) 3.88 -0.38 -0.03", "O 156 (In3) 3.89 -0.36 0.01", "O 168 (In3Zn) 3.92 0.01 0.14", "In 2 (5 O) 3.98 -0.29 0.06"]}, "initial-state_shifts_in_r²SCAN_of_the_cell's_102_O": {"mean_change_from_the_perfect_film_of_the_14_within_4_Å_eV": -0.04, "greatest_eV": {"here": 0.67, "at_the_same_sites_in_the_perfect_film": 0.69}, "number_over_+0.8_eV": {"here": 0, "at_the_same_sites_in_the_perfect_film": 0}}, "rough_addition_to_the_shifts_beside_the_defect_if_it_were_alone,_with_no_background_or_free_carriers,_as_a_point_charge_in_the_film's_calculated_static_permittivity_eV": -0.16, "mean_seconds_for_one_hole_on_16_vCPUs,_with_the_last_two_starting_from_r²SCAN's_orbitals": {"the start in PBEsol": 172, "r²SCAN": 252, "LAK": 412, "HSE06": 2114}, "run_times": ["r²SCAN ground state, with core levels and field gradients, in VASP, 2 runs (174 to 175 atoms): 392 to 740 s each on 16 vCPUs (AMD EPYC, Intel Xeon).", "single points with a core hole in r²SCAN, then LAK, then HSE06, in VASP, 2 runs (175 atoms): 2,935 to 2,969 s each on 16 vCPUs (AMD EPYC).", "LAK ground state, with core levels and field gradients, in VASP (175 atoms): 975 s on 16 vCPUs (AMD EPYC).", "HSE06 ground state, with core levels and field gradients, in VASP (175 atoms): 3,795 s on 16 vCPUs (AMD EPYC)."]}